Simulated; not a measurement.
{"formula": "Ta5Al3C", "space_group": "P6_3/mcm", "property": "surface energy and work function", "of": {"face": "(0 0 0 1)", "terminations": ["Ta2C, with Ta3Al3 at 1.33 Å beneath it as cut", "Ta3Al3, with Ta2C at 1.33 Å beneath it as cut"]}, "method": {"name": "r²SCAN on a slab", "program": "dft", "known_error": "In our r²SCAN tests, work functions were 0.2 eV too low on average and up to 0.7 (37 faces of 16 crystals), and five elements' mean surface energies within 21% of measurement; compounds' are untested."}, "notes": ["The surface stress is rough: in our test on one face of a metal, it went from 0.8 to 1.9 N/m with the mesh and the thickness.", "The cut breaks 26.8 Ta–Ta (2.66 to 3.33 Å), 23.0 Ta–Al (2.70 to 2.99 Å), 5.7 Al–Al (3.01 Å) and 5.7 Ta–C (2.24 Å) bonds per nm², for the two new faces together.", "The slab's two sides differ, so its energy and stress are their means, and any pair of numbers is in the order of the terminations.", "The slab is bare and stoichiometric. A learned potential (PET-OMat) chose its cut and starting positions, from which r²SCAN relaxed it, with its middle held. A reconstruction may have been missed, and no other thickness was tried.", "The values leave out spin–orbit coupling."], "values": {"mean_surface_energy_J_per_m2": 2.87, "work_function_eV": [3.25, 4.48], "mean_tensile_surface_stress_averaged_over_directions_N_per_m": 1.0, "outer_atoms_move_out_from_slab_middle_A": [{"Ta": -0.12, "C": -0.98}, {"Ta": -0.29, "Al": 0.22}]}, "structure": {"cell": {"a": 7.762, "c": 5.315}, "sites": [["Ta", "4d", "1/3", "2/3", 0], ["Ta", "6g", 0.2323, 0, 0.25], ["Al", "6g", 0.5914, 0, 0.25], ["C", "2b", 0, 0, 0]], "relaxed_in": "r²SCAN", "starting_structure": "a calculated one from the Materials Project", "slab": {"atoms": 36, "thickness_A": 10.6, "surface_cell": {"a": 7.76, "b": 7.76, "gamma": 120.0}}}, "ground_state": {"method": "r²SCAN", "program": "dft", "energy_above_hull_meV_per_atom": 42, "magnetic_order": "none"}, "notes_on_the_results": {"notes": ["Relaxing forms new C–C bonds of 1.67 Å.", "Another cut of this face gives 2.83 J/m²."]}, "run_times": {"this_property": ["The learned potential PET-OMat, first guess at the structure, which DFT may not use (18 atoms): 11 s on 4 vCPUs (AMD EPYC).", "The learned potential PET-OMat, screening and relaxations of candidate slabs, 3 runs (at most 112 atoms): from 62 s (1 face) to 3.8 min (12 faces) on 16 vCPUs, summing to 6.7 min.", "r²SCAN relaxation in a fixed cell, 2 runs (cell with vacuum): 15 s (36 atoms, 35 k-points, 4 steps) and 3.5 min (54 atoms, 20 k-points, 13 steps) on 16 vCPUs (AMD EPYC).", "r²SCAN single point, 2 runs (cell with vacuum): 3 s (36 atoms, 77 k-points) and 6 s (54 atoms, 42 k-points) on one H100 GPU.", "r²SCAN single point (18 atoms, 770 k-points): 2.5 min on 4 vCPUs (Intel Xeon Platinum 8375C).", "r²SCAN single point (18 atoms, 672 k-points): 41 s on 16 vCPUs (Intel Xeon).", "r²SCAN relaxation in a fixed cell, 4 runs (cell with vacuum): from 22 s (36 atoms, 25 k-points, 6 steps) to 9.1 min (108 atoms, 15 k-points, 12 steps) on 16 vCPUs (Intel Xeon), summing to 22 min.", "r²SCAN single point, 7 runs: from 10 s (18 atoms, 637 k-points) to 6.3 min (108 atoms, 28 k-points, cell with vacuum) on 16 vCPUs (Intel Xeon), summing to 15 min.", "Together these used 13 vCPU-hours and 9 s of an H100.", "These runs were for 6 cuts of its faces together."]}}